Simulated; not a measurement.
{"formula": "CaY2SnN", "space_group": "P4/mmm", "property": "electric field gradients and quadrupole couplings", "method": {"name": "r²SCAN", "program": "dft", "known_error": "In our tests on 74 crystals, 83 quadrupole couplings of various elements lay typically 10% from the measured ones, and within 25% four times in five, though small ones can be far off."}, "notes": ["The gradients are for atoms at rest. Vzz is the tensor's principal value of largest size. A coupling is the size of eQVzz/h, for the isotope's tabulated quadrupole moment Q (Stone, IAEA, INDC(NDS)-0833, 2021).", "Spin–orbit coupling is left out, which can move the gradients at and beside Sn. In our tests it moved some heavy elements' by next to nothing, and Bi's in Bi₂Se₃ by over half."], "caution": "Some of these results are doubtful; see the notes after them.", "structure": {"cell": {"a": 4.79, "c": 4.842}, "sites": [["Ca", "1a", 0, 0, 0], ["Y", "2e", 0, 0.5, 0.5], ["Sn", "1c", 0.5, 0.5, 0], ["N", "1b", 0, 0, 0.5]], "relaxed_in": "r²SCAN", "starting_structure": "a calculated one from the Alexandria database"}, "values": {"sites": {"Ca": {"Vzz_1e21_V_per_m2": -6.3, "asymmetry": 0.0, "isotope": "43Ca", "quadrupole_coupling_size_MHz": 6.21, "highest_NQR_line_MHz": 1.33}, "Y": {"Vzz_1e21_V_per_m2": -18.7, "asymmetry": 0.17}, "Sn": {"Vzz_1e21_V_per_m2": 2.41, "asymmetry": 0.0}, "N": {"Vzz_1e21_V_per_m2": 0.84, "asymmetry": 0.0, "Vzz_axis": "along c (towards a neighbouring Ca)", "isotope": "14N", "quadrupole_coupling_size_MHz": 0.417, "highest_NQR_line_MHz": 0.313}}}, "ground_state": {"method": "r²SCAN", "program": "dft", "energy_above_hull_meV_per_atom": 52, "magnetic_order": "none"}, "notes_on_the_results": {"notes": ["By Löwdin's projections, N's p orbital along the axis of Vzz holds 1.42 electrons, and the two across it 1.44 each on average. These counts move charge from anions to cations, so they compare only between sites with like neighbours, and to about 0.03 electron. In our tests an imbalance of under 0.2 electron followed the gradient poorly.", "At Ca, Y and Sn, a coarser mesh of k-points may change the gradient by up to a quarter, or by 0.04 × 10²¹ V/m² where it is small."]}, "run_times": {"this_property": ["r²SCAN single point with electric field gradients, 2 runs (5 atoms): 13 s (1,694 k-points) and 27 s (3,456 k-points) on 4 vCPUs (AMD EPYC).", "r²SCAN single point (5 atoms, 768 k-points): 12 s on 4 vCPUs (AMD EPYC).", "Together these used 3.5 vCPU-minutes."]}}